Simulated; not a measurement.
{"formula": "NaAg(NO2)2", "space_group": "Fdd2", "property": "phonon spectrum", "method": {"name": "harmonic phonons by finite displacements in r²SCAN", "program": "The DFT code for the forces and phonopy 4.13 for the interpolation, with our own scripts for the force constants and sums", "known_error": "In our tests of r²SCAN on insulators without moments, the highest optical frequency at Γ, without any longitudinal shift, was typically 1.3% from the measured one (91 crystals) and the entropy at 298 K 1.2% (62), with nine in ten within about 6 and 4%, but one soft polar mode was 30% too low."}, "notes": ["The force constants are from frozen waves at 5 distinct wavevectors, on a superlattice that is at least 12 Å across. One further wave was calculated apart, and the interpolation doesn't use it.", "The LO–TO splitting is from Born charges and ε∞ found by perturbation theory with r²SCAN.", "The optical frequencies at Γ are without the shift of the longitudinal modes.", "The sums over the modes are given whether or not the crystal survives to each temperature, and leave out anharmonicity and thermal expansion.", "An instability between the calculated wavevectors could be missed, as could a weak one to a uniform strain.", "The Debye temperature is that of a Debye spectrum with the same mean frequency, and can lie far from the usual one, which rests on the sound waves.", "A negative frequency is an imaginary one.", "Wavevectors q are in the reciprocal axes of the conventional cell.", "The remaining notes are on the crystal's structure and ground state.", "r²SCAN puts Cu's and Ag's filled d levels too high, so such a compound's gap is typically 0.8 to 1.5 eV too narrow, and can close."], "caution": "Some of these results are doubtful; see the notes after them.", "values": {"has_imaginary_modes": false, "highest_frequency_cm-1": 1380, "optical_frequencies_at_gamma_cm-1": [37, 45, 49, 60, 81, 81, 84, 88, 97, 101, 111, 113, 117, 129, 131, 151, 168, 176, 182, 182, 189, 193, 199, 205, 213, 215, 218, 244, 261, 298, 304, 350, 351, 838, 841, 874, 874, 1248, 1272, 1290, 1325, 1335, 1338, 1341, 1346], "highest_longitudinal_frequency_at_gamma_cm-1": 1380, "frequencies_at_zone_boundary_cm-1": {"q = (0, 0, 1)": [29, 29, 38, 38, 55, 55, 59, 59, 82, 82, 91, 91, 98, 98, 128, 128, 149, 149, 162, 162, 175, 175, 181, 181, 197, 197, 213, 213, 223, 223, 252, 252, 303, 303, 348, 348, 840, 840, 875, 875, 1263, 1263, 1305, 1305, 1337, 1337, 1347, 1347], "q = (1/2, 1/2, 1/2)": [33, 35, 46, 48, 56, 65, 69, 73, 82, 91, 98, 103, 112, 115, 127, 132, 137, 144, 149, 156, 164, 172, 178, 181, 193, 198, 206, 211, 226, 236, 249, 253, 304, 305, 349, 349, 839, 840, 874, 874, 1269, 1278, 1309, 1318, 1337, 1339, 1343, 1349], "q = (1, 0, 0)": [37, 37, 48, 48, 52, 52, 74, 74, 93, 93, 112, 112, 119, 119, 134, 134, 139, 139, 155, 155, 178, 178, 186, 186, 195, 195, 202, 202, 216, 216, 250, 250, 304, 304, 348, 348, 840, 840, 874, 874, 1260, 1260, 1325, 1325, 1337, 1337, 1349, 1349], "q = (0, 1, 0)": [38, 38, 49, 49, 53, 53, 62, 62, 103, 103, 110, 110, 120, 120, 137, 137, 138, 138, 155, 155, 164, 164, 184, 184, 196, 196, 204, 204, 216, 216, 253, 253, 303, 303, 353, 353, 840, 840, 874, 874, 1263, 1263, 1336, 1336, 1342, 1342, 1361, 1361]}, "dispersion_cm-1": {"(ζ, 0, 0)": {"ζ = 0": [0, 0, 0, 37, 45, 57, 60, 81, 81, 88, 89, 101, 111, 113, 117, 119, 129, 131, 151, 169, 176, 182, 182, 192, 199, 205, 213, 215, 218, 225, 244, 261, 301, 305, 351, 351, 838, 841, 874, 874, 1248, 1273, 1290, 1325, 1335, 1338, 1341, 1346], "ζ = 1/2*": [-12, 38, 39, 41, 48, 68, 71, 83, 85, 92, 95, 102, 109, 110, 115, 125, 133, 147, 153, 158, 172, 184, 188, 189, 198, 199, 208, 209, 217, 220, 247, 259, 303, 305, 349, 349, 838, 842, 874, 875, 1248, 1281, 1306, 1317, 1336, 1339, 1343, 1347], "ζ = 1": [37, 37, 48, 48, 52, 52, 74, 74, 93, 93, 112, 112, 119, 119, 134, 134, 139, 139, 155, 155, 178, 178, 186, 186, 195, 195, 202, 202, 216, 216, 250, 250, 304, 304, 348, 348, 840, 840, 874, 874, 1260, 1260, 1325, 1325, 1337, 1337, 1349, 1349]}, "(0, ζ, 0)": {"ζ = 0": [0, 0, 0, 37, 45, 49, 62, 81, 81, 84, 89, 97, 101, 111, 117, 126, 129, 131, 151, 168, 176, 182, 186, 189, 193, 205, 210, 213, 215, 235, 244, 261, 298, 305, 350, 351, 838, 841, 874, 874, 1270, 1272, 1325, 1335, 1338, 1341, 1346, 1380], "ζ = 1/2*": [17, 25, 38, 44, 48, 56, 69, 71, 73, 97, 101, 102, 111, 114, 127, 130, 131, 136, 149, 165, 175, 178, 178, 186, 196, 204, 204, 214, 215, 223, 248, 258, 300, 304, 352, 352, 839, 840, 873, 875, 1267, 1269, 1330, 1336, 1339, 1345, 1346, 1375], "ζ = 1": [38, 38, 49, 49, 53, 53, 62, 62, 103, 103, 110, 110, 120, 120, 137, 137, 138, 138, 155, 155, 164, 164, 184, 184, 196, 196, 204, 204, 216, 216, 253, 253, 303, 303, 353, 353, 840, 840, 874, 874, 1263, 1263, 1336, 1336, 1342, 1342, 1361, 1361]}, "(0, 0, ζ)": {"ζ = 0": [0, 0, 0, 37, 45, 49, 60, 81, 82, 84, 88, 97, 101, 111, 113, 119, 129, 131, 151, 168, 181, 182, 182, 189, 193, 199, 205, 213, 215, 218, 261, 278, 298, 305, 350, 351, 840, 841, 874, 875, 1248, 1272, 1290, 1325, 1336, 1338, 1341, 1355], "ζ = 1/2*": [17, 24, 35, 42, 56, 65, 69, 71, 72, 78, 88, 95, 107, 110, 120, 124, 124, 145, 158, 158, 166, 174, 178, 185, 196, 197, 211, 216, 226, 234, 251, 263, 301, 304, 349, 349, 840, 841, 874, 875, 1254, 1269, 1293, 1319, 1336, 1338, 1342, 1352], "ζ = 1": [29, 29, 38, 38, 55, 55, 59, 59, 82, 82, 91, 91, 98, 98, 128, 128, 149, 149, 162, 162, 175, 175, 181, 181, 197, 197, 213, 213, 223, 223, 252, 252, 303, 303, 348, 348, 840, 840, 875, 875, 1263, 1263, 1305, 1305, 1337, 1337, 1347, 1347]}}, "density_of_states": {"bin_width_cm-1": 100, "percent_of_modes": [23, 31, 13, 8, 0, 0, 0, 0, 8, 0, 0, 0, 4, 12]}, "mean_frequency_cm-1": 408, "mean_frequency_by_element_cm-1": {"Na": 172, "Ag": 74, "N": 677, "O": 417}, "debye_temperature_of_the_mean_frequency_K": 783, "widest_gap_cm-1": 485, "branch_groups": [{"branches": 30, "range_cm-1": [0, 237], "kinetic_energy_percent": {"O": 50, "Na": 19, "Ag": 18, "N": 12}}, {"branches": 2, "range_cm-1": [244, 278], "kinetic_energy_percent": {"O": 47, "Ag": 29, "N": 18}}, {"branches": 2, "range_cm-1": [298, 305], "kinetic_energy_percent": {"N": 70, "O": 29}}, {"branches": 2, "range_cm-1": [348, 353], "kinetic_energy_percent": {"N": 59, "O": 40}}, {"branches": 2, "range_cm-1": [838, 842], "kinetic_energy_percent": {"O": 80, "N": 20}}, {"branches": 2, "range_cm-1": [873, 875], "kinetic_energy_percent": {"O": 81, "N": 19}}, {"branches": 2, "range_cm-1": [1248, 1281], "kinetic_energy_percent": {"N": 62, "O": 38}}, {"branches": 6, "range_cm-1": [1290, 1380], "kinetic_energy_percent": {"N": 56, "O": 44}}], "zero_point_energy_meV_per_atom": 75.9, "vibrational_free_energy_meV_per_atom": {"50 K": 75, "100 K": 71, "200 K": 54, "298 K": 29, "600 K": -84, "1000 K": -285}, "vibrational_entropy_J_per_K_mol_atoms": {"50 K": 4.4, "100 K": 11.0, "200 K": 21.2, "298 K": 28.2, "600 K": 42.3, "1000 K": 54.0}, "isochoric_heat_capacity_J_per_K_mol_atoms": {"50 K": 6.7, "100 K": 12.4, "200 K": 16.7, "298 K": 18.5, "600 K": 21.8, "1000 K": 23.5}, "isochoric_specific_heat_at_298_K_J_per_g_K": 0.664, "mean_on_site_force_constant_N_per_m": {"Na": 44, "Ag": 67, "N": 612, "O": 347}, "rms_displacement_along_one_axis_at_298_K_Å": null, "rms_displacement_along_one_axis_at_0_K_Å": null, "rms_displacement_by_axis_at_298_K_Å": null}, "structure": {"cell": {"a": 7.506, "b": 11.03, "c": 10.603}, "sites": [["Na", "8a", 0, 0, 0], ["Ag", "8a", 0, 0, 0.4864], ["N", "8a", 0, 0, 0.2782], ["N", "8a", 0, 0, 0.7559], ["O", "16b", 0.0383, 0.4084, 0.1913], ["O", "16b", 0.0303, 0.0939, 0.2156]], "relaxed_in": "r²SCAN", "starting_structure": "a measured one from the Crystallography Open Database"}, "ground_state": {"method": "r²SCAN", "program": "dft", "energy_above_hull_meV_per_atom": 143, "magnetic_order": "none"}, "notes_on_the_results": {"notes": ["No mode is imaginary at the wavevectors that were calculated. Between them the interpolation dips to 24i cm⁻¹ in a few modes, which is probably its own error. Calculated directly at q = (0, 1/3, 0), where it gave 22i, the lowest mode is 17 cm⁻¹. At its other dips, calculated directly, the lowest mode is 20 cm⁻¹ at q = (2/5, 0, 0).", "The zone's boundary is listed only where a wave doubles the cell. The softest mode there has 88% of its kinetic energy on Ag, and moves the atoms mostly along a. Ag moves furthest.", "The displacements are unsettled and may be far off, and the sums at 50 to 200 K are less sure than the rest, since they rest on the longest waves, which the interpolation makes too soft.", "The dispersion's lines are in the reciprocal axes of the conventional cell, and run from Γ up to the wave that doubles the primitive cell. A point with * is interpolated, which is least sure for the lowest branches, and can make a real mode imaginary. At ζ = 0 the longitudinal modes have their shift for that direction. Here the interpolation may well make the lowest modes too soft."]}, "run_times": {"this_property": ["r²SCAN single point, 3 runs (16 atoms): from 22 s (5×5×5 k-mesh) to 30 s (126 k-points) on 4 vCPUs (AMD EPYC), summing to 78 s.", "r²SCAN single point, 139 runs: from 7 s (16 atoms, 128 k-points) to 2.6 min (96 atoms, 21 k-points) on 16 vCPUs, summing to 68 min.", "r²SCAN DFPT permittivity and Born charges with their ground state (16 atoms, 72 k-points, further k-points of its own for the field's response): 13 s on 16 vCPUs (AMD EPYC).", "phonopy, phonon spectrum and thermal properties from given force constants (16 atoms): 5 s on 4 vCPUs (AMD EPYC).", "phonopy, phonon density of states from given force constants (16 atoms): 2 s on 4 vCPUs (AMD EPYC).", "phonopy, phonon dispersion from given force constants (16 atoms): 1 s on 4 vCPUs (AMD EPYC).", "Together these used 18 vCPU-hours."]}}